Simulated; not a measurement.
{"formula": "CrMn2Ru", "space_group": "Fm-3m", "property": "optical response and colour of a metal", "method": {"name": "r²SCAN", "program": "dft", "known_error": "In our tests on 21 metals, its reflectance near 633 nm missed the measured one by 4 percentage points in the median, but by 19 to 28 in copper, TiN and AuAl₂, and in an earlier test by 38 in VN."}, "notes": ["The spectrum is that of independent particles, without local fields or spin–orbit coupling. The free electrons' damping isn't calculated, but taken as 0.1 eV. The transitions between bands are smeared by 0.1 eV, and their lifetimes, which would smooth peaks and dips, are left out.", "A reflectance is a flat surface's at normal incidence, and the colour is that of its mirror reflection in daylight. They and ε are means over polarisations. The film is free-standing and has that mean ε, and the sunlight is AM1.5G. The sphere is far smaller than the wavelength, and a value for a range is a mean over photon energy. The dip is the lowest clear local minimum from 390 to 750 nm, and its place is only rough.", "These are the figures of the magnetic order that is given, and can change much with that order. The plasma energy and colour can be far off if the moments are false.", "The lowest plasmon is taken as the first energy at which ε₁ rises through zero with an ε₂ under 2, or under 5 if that zero is sharp. The strongest peak of energy loss can lie far higher. Over 8 eV ε₁ often grazes zero, so the plasmon can be many eV wide, and another zero could have counted. Its energy hasn't been tested against measurement.", "The remaining notes are on the crystal's structure and ground state.", "r²SCAN can give a metal moments that are too large, or that the real one lacks, and can choose the wrong order.", "r²SCAN's large moments on Mn made several metals' volumes over 5% too large in our tests."], "values": {"unscreened_plasma_energy_of_free_electrons_eV": 2.6, "lowest_plasmon_eV": 13.86, "interband_onset_eV": null, "reflectance_percent": {"450 nm": 51, "550 nm": 45, "633 nm": 50, "650 nm": 52}, "permittivity_at_633_nm": {"ε1": 1.7, "ε2": 18}, "dip_in_reflectance": {"wavelength_nm": 570, "reflectance_percent": 44}, "interband_ε2": {"0.5 eV": 38, "0.75 eV": 27, "1 eV": 34, "1.25 eV": 31, "1.5 eV": 39, "2 eV": 17, "3 eV": 27, "5 eV": 11}, "colour_CIELAB": {"L*": 74, "a*": 3, "b*": -5, "C*": 6}, "sunlight_absorbed_by_an_opaque_piece_percent": 45, "daylight_through_a_10_nm_film_percent": 26, "absorption_of_a_small_sphere_in_water_um2_per_um3": {"400 to 700 nm": 9.8, "700 to 1350 nm": 3.6}, "mean_interband_ε2_from_800_to_2500_nm": 32}, "structure": {"cell": {"a": 6.037}, "sites": [["Cr", "4a", 0, 0, 0], ["Mn", "8c", 0.25, 0.25, 0.25], ["Ru", "4b", 0.5, 0.5, 0.5]], "relaxed_in": "r²SCAN", "starting_structure": "a calculated one from the Alexandria database"}, "ground_state": {"method": "r²SCAN", "program": "dft", "energy_above_hull_meV_per_atom": 0, "magnetic_order": "ferrimagnetic"}, "notes_on_the_results": {"notes": ["The mean ε₁ first rises through zero at 0.58 eV, but with an ε₂ of 31 that is too damped to count as a plasmon. The lowest zero that is sharp, or has little loss, is the plasmon at 13.86 eV.", "Up to 8 eV, the mean ε₂ of the transitions between bands has local peaks of 39 at 1.5 eV and 27 at 3.0 eV. It is already over 1 at 0.3 eV, the lowest energy that is looked at, so no onset is given. A clear window, in which it stays under 1 just above the plasmon, is looked for only where the plasmon lies under 5 eV.", "Between 0.5 and 5 eV, a small sphere of it in water absorbs with its most prominent peak at 2.04 eV, where its cross-section for each volume is 11 μm² per μm³ and ε is 3.8 + 16i. By 5 eV that cross-section has risen further, to 44. The sphere's plasmon needs ε₁ near −3.5 and a small ε₂."]}, "run_times": {"this_property": ["r²SCAN single point with independent-particle optics (4 atoms, 16×16×16 k-mesh, 71 bands, k·p interpolation between the k-points, spin-polarised): 64 s on 4 vCPUs (AMD EPYC)."]}}